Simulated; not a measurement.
{"formula": "Cs4Au3", "space_group": "I-43d", "property": "optical response and colour of a metal", "method": {"name": "r²SCAN", "program": "dft", "known_error": "In our tests on 21 metals, its reflectance near 633 nm missed the measured one by 4 percentage points in the median, but by 19 to 28 in copper, TiN and AuAl₂, and in an earlier test by 38 in VN."}, "notes": ["The spectrum is that of independent particles, without local fields or spin–orbit coupling. The free electrons' damping isn't calculated, but taken as 0.1 eV. The transitions between bands are smeared by 0.1 eV, and their lifetimes, which would smooth peaks and dips, are left out.", "A reflectance is a flat surface's at normal incidence, and the colour is that of its mirror reflection in daylight. They and ε are means over polarisations. The film is free-standing and has that mean ε, and the sunlight is AM1.5G. The sphere is far smaller than the wavelength, and a value for a range is a mean over photon energy. The dip is the lowest clear local minimum from 390 to 750 nm, and its place is only rough.", "r²SCAN puts the filled d bands of Au too high, so any transitions from them begin too low, in a true metal by some tenths of an eV.", "The lowest plasmon is taken as the first energy at which ε₁ rises through zero with an ε₂ under 2, or under 5 if that zero is sharp. The strongest peak of energy loss can lie far higher."], "structure": {"cell": {"a": 10.806}, "sites": [["Cs", "16c", 0.0731, 0.0731, 0.0731], ["Au", "12a", 0.375, 0, 0.25]], "relaxed_in": "r²SCAN", "starting_structure": "a calculated one from the Alexandria database"}, "values": {"unscreened_plasma_energy_of_free_electrons_eV": 1.34, "lowest_plasmon_eV": 1.77, "interband_onset_eV": null, "width_of_clear_window_above_plasmon_eV": 0.0, "reflectance_percent": {"450 nm": 13, "550 nm": 7, "633 nm": 2, "650 nm": 2}, "permittivity_at_633_nm": {"ε1": 1.7, "ε2": 0.5}, "dip_in_reflectance": {"wavelength_nm": 650, "reflectance_percent": 2}, "interband_ε2": {"0.5 eV": 7.8, "0.75 eV": 6.6, "1 eV": 8.3, "1.25 eV": 4.6, "1.5 eV": 2.5, "2 eV": 0.44, "3 eV": 0.73, "5 eV": 5.1}, "colour_CIELAB": {"L*": 32, "a*": -2, "b*": -19, "C*": 19}, "sunlight_absorbed_by_an_opaque_piece_percent": 79, "daylight_through_a_10_nm_film_percent": 94, "absorption_of_a_small_sphere_in_water_um2_per_um3": {"400 to 700 nm": 3.3, "700 to 1350 nm": 17}, "mean_interband_ε2_from_800_to_2500_nm": 5.9}, "ground_state": {"method": "r²SCAN", "program": "dft", "energy_above_hull_meV_per_atom": 14, "magnetic_order": "none"}, "notes_on_the_results": {"notes": ["The mean ε₁ first rises through zero at 0.71 eV, but with an ε₂ of 7.4 that is too damped to count as a plasmon. The lowest zero that is sharp, or has little loss, is the plasmon at 1.77 eV.", "Up to 8 eV, the mean ε₂ of the transitions between bands has local peaks of 4.2 at 3.5 eV and 7.1 at 4.7 eV. It is already over 1 at 0.3 eV, the lowest energy that is looked at, so no onset is given. But it falls under 1 higher up. Counting only energies below 5 eV, it stays there longest from 1.83 eV, and that stretch ends at 3.02 eV. It is over 1 at the plasmon, so no clear window, in which it would stay under 1, opens there.", "Between 0.5 and 5 eV, a small sphere of it in water absorbs with its most prominent peak at 1.72 eV, where its cross-section for each volume is 26 μm² per μm³ and ε is −0.13 + 2.6i. By 5 eV that cross-section has risen further, to 70. The sphere's plasmon needs ε₁ near −3.5 and a small ε₂."]}, "run_times": {"this_property": ["r²SCAN single point with independent-particle optics (14 atoms, 5×5×5 k-mesh, 257 bands, k·p interpolation between the k-points): 5.2 min on 4 vCPUs (Intel Xeon)."]}}